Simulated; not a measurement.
{"material": "amorphous SiO₂/largely crystalline HfO₂ with an oxide layer of 50% Dy and 50% Ge", "family": "dipole layers between amorphous silica and largely crystalline hafnia", "design": {"dopant": "Ge", "codopant": "Dy", "share": 50}, "added_cations_1e14_per_cm2": {"Dy": 3.63, "Ge": 3.63}, "method": "Learned potentials made this structure. NEP89 quenched the two films, and PET-MAD relaxed them, and then, with every mass set to 25 u, melted the middle of the stack at 5000 K, held it at 3200 K for 4.5 ps, cooled it to 1400 K in 9 ps and then to 100 K, and relaxed it. r²SCAN in our DFT code at 500 eV (PAW, Γ point, dipole correction) then relaxed it for up to 12 steps, towards 0.12 eV/Å. Atoms tagged 0 stayed where the potentials put them, and those tagged 2 moved as one body. The undoped stacks' and crystalline oxides' values were calculated beforehand in our DFT code, with the same PAW files. A threshold shift is the vacuum step of a blank, which is the same stack with a layer of HfO₂, less this stack's. The learned potential is poor for open 4f shells, so it melted Y in place of Dy, and only the DFT relaxation tells the two apart. There Dy is trivalent, with its 4f electrons held in the core, so their levels are left out of the gap.", "check_against_measurements": "This method missed its check: for six elements, differences between mean shifts were 0.32 V off, where 0.25 was allowed and predicting no change gives 0.44. That supports a large change's direction, and not its size. The other quantities are unchecked. Measured with Dy alone, in other stacks: about −0.25 V from a 1 nm cap, of which an unknown share reached the interface (Van Elshocht et al., Journal of Vacuum Science and Technology B 27, 209, 2009). No measured shift was compared for Ge.", "limits": "There is no silicon channel, gate metal or fixed charge, and the layer was put at the interface by hand. The potentials have no explicit long-range electrostatics. PET-MAD's energies favour large dipoles more than r²SCAN's do, so it probably exaggerates differences between layers. The slab's free faces can set its gap. The melt's height is fixed by an assumed volume for each oxide, which the added thickness mostly repeats.", "note": "This is one small glass. Its step scatters from glass to glass by 0.6 to 1.2 V, depending on the layer, so only the mean of many is a prediction. A state's shares are as our DFT code divides it among the atoms, and another division would give other shares.", "caution": "Some of these results are doubtful; see the notes after them.", "zero_of_the_shifts": "The blank only adds HfO₂ to HfO₂, which should shift nothing, yet its vacuum step lies 0.26 ± 0.05 V from that of the stack with no layer, for an unknown cause. So the zero of these shifts is unsure by about that much, and those from the blank were mostly more negative than the measured ones. This layer's mean shift is negative from the blank and positive from the stack with no layer, so the calculation doesn't show which way it moves a threshold.", "threshold_shift_of_all_cells_V": {"mean": -0.188, "standard_error": 0.068, "cells": 127, "mean_from_the_stack_with_no_layer": 0.074}, "r2SCAN": {"vacuum_step_hafnia_less_silica_eV": -0.911, "slab_gap_eV": 3.63, "highest_filled_state_shares": {"Si": 0.02, "O": 0.95, "Hf": 0.0, "Dy": 0.03, "Ge": 0.0}, "lowest_empty_state_shares": {"Si": 0.02, "O": 0.56, "Hf": 0.11, "Dy": 0.03, "Ge": 0.27}, "threshold_shift_V": 0.515, "largest_force_left_eV_per_angstrom": 0.075, "dopants": {"Dy": {"effective_coordination_number": 5.22, "oxygen_bond_angstrom": 2.257, "share_of_its_oxygens_on_Si": 0.59, "share_of_its_oxygens_on_Hf": 0.29}, "Ge": {"effective_coordination_number": 3.99, "oxygen_bond_angstrom": 1.765, "share_of_its_oxygens_on_Si": 0.27, "share_of_its_oxygens_on_Hf": 0.47}}, "Si_O_Si_bridges": 38, "oxygens_on_one_Si": 20, "O_O_bonds": 0}, "structure_from_the_learned_potentials": {"cell_angstrom": [10.5, 10.5, 30.0], "elements": "Si O O Si Si Si Si O O Si Si O Si O O O O O O Si O O Si O O O O Si O Si O Si O O O O O O Si O O O Si O Si O Si Si O Si O Si Si O O Si O O O O O O O Si O Si O O O O O O O O O O Hf O O O O O O Hf Hf O Hf Hf Hf Hf O Hf O O Hf Hf Hf O O O O O O Hf Hf O O O O O O O Hf O O Hf O O O O O Hf O Hf O O O O O O O Hf O Hf O Hf Hf O O O Hf O Hf Hf Dy O Dy Ge O O O Ge O O Dy O O O O O Ge Ge O O Dy O", "tags": "1110011111001010100011011001101010001010101110000111001010011011011101011112112112111111121112112111212211211121221112212111221212211211211122111111111111111111111111", "positions_angstrom": [[5.902, 1.442, 14.145], [2.1, 6.05, 10.056], [2.856, 0.973, 13.071], [3.596, 3.694, 6.503], [5.059, 10.08, 8.323], [0.225, 4.211, 12.857], [10.423, 2.835, 17.896], [8.294, 0.669, 11.26], [9.155, 3.984, 13.035], [2.238, 6.368, 13.583], [6.963, 6.134, 8.09], [6.933, 4.547, 8.381], [9.408, 10.047, 10.953], [4.485, 0.013, 5.112], [3.648, 2.793, 18.144], [4.47, 0.942, 7.627], [7.333, 2.217, 14.168], [0.477, 1.61, 7.77], [4.698, 9.013, 7.175], [1.615, 8.083, 6.962], [5.19, 2.412, 15.333], [10.183, 5.797, 9.245], [4.222, 6.594, 6.456], [0.531, 4.264, 11.298], [7.741, 3.726, 10.722], [10.227, 4.294, 7.112], [6.672, 10.283, 8.489], [4.736, 8.736, 10.899], [4.397, 4.707, 10.444], [5.058, 1.201, 6.11], [8.021, 5.234, 15.039], [3.952, 9.093, 5.711], [10.227, 0.033, 9.636], [4.401, 7.62, 5.175], [2.312, 8.982, 5.753], [0.42, 6.954, 6.889], [0.747, 4.189, 17.549], [8.428, 6.353, 7.388], [4.339, 3.323, 9.585], [5.656, 6.439, 7.198], [10.236, 9.974, 12.389], [4.059, 3.789, 8.05], [3.801, 2.096, 12.178], [3.489, 2.312, 10.607], [7.185, 3.236, 9.29], [4.502, 2.638, 5.659], [7.608, 0.792, 7.59], [0.862, 3.185, 7.587], [8.03, 2.126, 8.462], [7.504, 7.757, 10.765], [1.852, 7.905, 13.827], [0.906, 5.002, 9.926], [9.959, 5.845, 7.628], [2.048, 3.235, 6.487], [8.863, 8.569, 10.546], [10.395, 0.1, 8.024], [6.999, 7.005, 9.43], [1.39, 3.783, 9.014], [3.802, 5.15, 5.854], [4.39, 9.815, 9.735], [5.302, 1.747, 12.625], [8.996, 0.065, 7.161], [0.963, 1.577, 18.047], [3.543, 6.044, 10.773], [0.916, 9.347, 7.763], [3.864, 6.369, 16.039], [5.748, 2.561, 9.576], [4.384, 7.287, 10.25], [6.688, 1.162, 6.274], [3.211, 6.152, 12.332], [2.917, 7.122, 7.371], [7.783, 6.653, 11.92], [3.475, 10.386, 20.682], [1.691, 3.377, 20.164], [1.041, 8.788, 20.361], [6.804, 0.313, 24.888], [5.444, 1.889, 17.432], [0.625, 2.736, 13.511], [8.734, 6.089, 23.247], [8.925, 5.42, 20.273], [2.519, 10.44, 18.329], [9.998, 4.049, 22.506], [6.616, 5.885, 19.122], [6.324, 4.203, 15.322], [0.567, 6.713, 17.678], [6.748, 3.448, 17.387], [2.746, 1.566, 19.553], [5.152, 6.67, 20.256], [0.134, 2.444, 21.403], [5.332, 5.89, 23.757], [9.213, 7.704, 21.122], [5.672, 2.412, 21.938], [8.822, 5.913, 17.655], [3.645, 9.481, 23.715], [7.067, 10.134, 19.976], [10.343, 6.002, 21.806], [7.671, 7.668, 22.541], [3.975, 2.395, 20.887], [7.244, 8.854, 18.466], [3.218, 3.374, 13.076], [6.717, 4.891, 24.731], [9.213, 0.345, 14.701], [0.437, 7.59, 23.011], [5.564, 9.932, 23.697], [2.921, 8.722, 19.542], [6.702, 8.289, 20.804], [7.478, 2.756, 22.798], [6.188, 6.173, 21.984], [7.072, 0.688, 16.73], [3.58, 7.69, 21.282], [2.056, 2.552, 22.632], [1.22, 5.973, 19.443], [2.809, 0.624, 22.46], [6.13, 7.96, 23.867], [5.911, 4.585, 13.434], [8.23, 7.213, 19.325], [3.866, 5.105, 20.083], [6.45, 0.345, 22.08], [4.69, 4.176, 22.734], [7.54, 7.952, 15.745], [3.578, 6.621, 24.259], [2.963, 4.131, 21.767], [2.777, 6.073, 17.256], [0.239, 9.893, 18.761], [8.613, 9.347, 23.158], [9.957, 0.881, 22.602], [9.729, 10.173, 17.094], [8.969, 2.476, 24.837], [5.707, 0.712, 19.035], [1.905, 5.715, 22.225], [4.525, 1.367, 23.284], [7.754, 4.144, 19.112], [9.583, 2.902, 19.349], [8.247, 1.005, 23.718], [4.589, 7.941, 18.802], [10.287, 9.402, 21.901], [8.371, 4.132, 23.932], [6.686, 3.076, 20.28], [1.114, 0.865, 20.612], [9.107, 10.283, 20.096], [2.528, 7.748, 23.015], [1.523, 9.679, 22.763], [2.51, 4.622, 18.624], [7.483, 4.805, 12.348], [3.608, 9.426, 14.143], [9.352, 2.478, 16.714], [9.056, 1.592, 12.954], [2.231, 2.329, 14.093], [10.223, 7.122, 15.727], [4.263, 7.915, 15.753], [5.168, 5.46, 16.289], [8.75, 0.858, 16.29], [3.06, 5.729, 14.803], [3.875, 9.028, 12.169], [0.035, 9.049, 14.451], [1.756, 10.122, 15.39], [9.817, 8.041, 18.515], [4.224, 0.342, 16.57], [5.69, 10.374, 14.445], [2.26, 2.233, 15.804], [2.473, 0.624, 16.616], [8.542, 6.586, 15.99], [0.856, 5.492, 13.544], [1.625, 8.366, 17.884], [5.988, 9.115, 16.637], [6.32, 8.744, 11.23]]}, "structure_after_r2SCAN": {"cell_angstrom": [10.5, 10.5, 30.0], "elements": "Si O O Si Si Si Si O O Si Si O Si O O O O O O Si O O Si O O O O Si O Si O Si O O O O O O Si O O O Si O Si O Si Si O Si O Si Si O O Si O O O O O O O Si O Si O O O O O O O O O O Hf O O O O O O Hf Hf O Hf Hf Hf Hf O Hf O O Hf Hf Hf O O O O O O Hf Hf O O O O O O O Hf O O Hf O O O O O Hf O Hf O O O O O O O Hf O Hf O Hf Hf O O O Hf O Hf Hf Dy O Dy Ge O O O Ge O O Dy O O O O O Ge Ge O O Dy O", "tags": "1110011111001010100011011001101010001010101110000111001010011011011101011112112112111111121112112111212211211121221112212111221212211211211122111111111111111111111111", "positions_angstrom": [[5.807, 1.634, 14.184], [2.106, 6.049, 10.038], [2.716, 1.16, 13.121], [3.596, 3.694, 6.503], [5.059, 10.08, 8.323], [0.11, 4.405, 12.868], [10.281, 3.064, 17.957], [8.255, 0.744, 11.234], [9.038, 4.196, 13.036], [2.123, 6.576, 13.588], [6.963, 6.134, 8.09], [6.933, 4.547, 8.381], [9.372, 10.117, 10.972], [4.485, 0.013, 5.112], [3.503, 3.014, 18.235], [4.47, 0.942, 7.627], [7.26, 2.353, 14.117], [0.477, 1.61, 7.77], [4.698, 9.013, 7.175], [1.615, 8.083, 6.962], [5.128, 2.63, 15.363], [10.179, 5.802, 9.243], [4.222, 6.594, 6.456], [0.484, 4.33, 11.318], [7.723, 3.707, 10.733], [10.227, 4.294, 7.112], [6.672, 10.283, 8.489], [4.712, 8.838, 10.95], [4.411, 4.784, 10.473], [5.058, 1.201, 6.11], [7.916, 5.413, 15.165], [3.952, 9.093, 5.711], [10.203, 0.035, 9.636], [4.401, 7.62, 5.175], [2.312, 8.982, 5.753], [0.42, 6.954, 6.889], [0.592, 4.436, 17.652], [8.428, 6.353, 7.388], [4.321, 3.387, 9.606], [5.656, 6.439, 7.198], [10.174, 10.118, 12.425], [4.059, 3.789, 8.05], [3.68, 2.26, 12.221], [3.423, 2.429, 10.634], [7.169, 3.228, 9.293], [4.502, 2.638, 5.659], [7.608, 0.792, 7.59], [0.862, 3.185, 7.587], [8.03, 2.126, 8.462], [7.46, 7.813, 10.75], [1.763, 8.126, 13.815], [0.902, 5.008, 9.925], [9.959, 5.845, 7.628], [2.048, 3.235, 6.487], [8.842, 8.612, 10.636], [10.395, 0.1, 8.024], [6.993, 7.068, 9.395], [1.39, 3.783, 9.014], [3.802, 5.15, 5.854], [4.366, 9.85, 9.73], [5.176, 1.918, 12.674], [8.996, 0.065, 7.161], [0.846, 1.812, 18.083], [3.512, 6.107, 10.82], [0.916, 9.347, 7.763], [3.7, 6.619, 16.103], [5.716, 2.594, 9.603], [4.358, 7.364, 10.354], [6.688, 1.162, 6.274], [3.106, 6.272, 12.36], [2.917, 7.122, 7.371], [7.646, 6.67, 11.885], [3.28, 10.578, 20.776], [1.535, 3.615, 20.247], [0.842, 9.026, 20.451], [6.617, 0.523, 24.985], [5.282, 2.113, 17.478], [0.5, 2.954, 13.578], [8.547, 6.3, 23.345], [8.785, 5.624, 20.346], [2.382, 10.647, 18.407], [9.811, 4.259, 22.604], [6.456, 6.085, 19.241], [6.185, 4.464, 15.401], [0.399, 6.924, 17.764], [6.57, 3.684, 17.476], [2.587, 1.772, 19.632], [4.983, 6.89, 20.362], [-0.032, 2.654, 21.51], [5.144, 6.1, 23.854], [9.026, 7.902, 21.228], [5.477, 2.64, 22.051], [8.664, 6.148, 17.741], [3.457, 9.691, 23.813], [6.877, 10.349, 20.062], [10.149, 6.207, 21.921], [7.483, 7.878, 22.639], [3.786, 2.578, 21.002], [7.065, 9.069, 18.558], [3.102, 3.552, 13.096], [6.529, 5.101, 24.829], [9.165, 0.587, 14.745], [0.249, 7.8, 23.109], [5.377, 10.142, 23.794], [2.717, 8.911, 19.626], [6.516, 8.496, 20.898], [7.291, 2.966, 22.895], [6.008, 6.377, 22.089], [6.936, 0.938, 16.754], [3.397, 7.889, 21.386], [1.869, 2.763, 22.73], [1.127, 6.245, 19.515], [2.621, 0.834, 22.557], [5.942, 8.17, 23.965], [5.801, 4.757, 13.502], [8.062, 7.429, 19.415], [3.717, 5.304, 20.19], [6.262, 0.555, 22.178], [4.503, 4.386, 22.832], [7.389, 8.159, 15.812], [3.39, 6.831, 24.357], [2.772, 4.346, 21.854], [2.636, 6.297, 17.326], [0.038, 10.099, 18.832], [8.426, 9.557, 23.256], [9.77, 1.091, 22.7], [9.522, 10.432, 17.2], [8.782, 2.687, 24.934], [5.553, 0.927, 19.071], [1.718, 5.926, 22.322], [4.337, 1.577, 23.381], [7.578, 4.344, 19.199], [9.434, 3.106, 19.405], [8.059, 1.215, 23.815], [4.396, 8.135, 18.909], [10.101, 9.608, 22.005], [8.183, 4.342, 24.03], [6.531, 3.27, 20.382], [0.94, 1.108, 20.681], [8.914, 10.484, 20.202], [2.34, 7.958, 23.112], [1.336, 9.89, 22.861], [2.383, 4.849, 18.708], [7.319, 4.84, 12.308], [3.497, 9.65, 14.196], [9.215, 2.723, 16.768], [8.976, 1.745, 12.918], [2.108, 2.534, 14.136], [10.083, 7.359, 15.793], [4.104, 8.166, 15.836], [5.024, 5.728, 16.33], [8.616, 1.112, 16.31], [2.895, 5.981, 14.862], [3.902, 9.211, 12.236], [-0.052, 9.257, 14.491], [1.615, 10.341, 15.456], [9.64, 8.254, 18.599], [4.063, 0.589, 16.611], [5.571, 10.576, 14.524], [2.147, 2.46, 15.846], [2.308, 0.856, 16.696], [8.406, 6.804, 16.065], [0.726, 5.722, 13.506], [1.426, 8.6, 17.962], [5.867, 9.36, 16.696], [6.307, 8.83, 11.216]]}, "notes_on_the_results": {"known_limit": "Where our DFT code holds a lanthanide's 4f shell in the core, it uses pslibrary's PAW files with an added f projector. That projector was set by agreement with VASP, so a repeat in VASP isn't wholly independent. "}, "run_times": ["melt and quench of 2 cells with the learned potential PET-MAD, 64 runs (166 atoms): 1,964 to 5,375 s each on 4 vCPUs (AMD EPYC, Intel Xeon).", "r²SCAN relaxation in our DFT code, 128 runs (166 atoms): 105 to 1,311 s each on 16 vCPUs (AMD EPYC, Intel Xeon).", "HSE06 single point in our DFT code, 4 runs (166 atoms): 472 to 553 s each on 16 vCPUs (AMD EPYC)."]}